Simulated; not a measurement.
{"formula": "AgAlS2", "space_group": "P3m1", "property": "infrared spectrum", "method": {"name": "r²SCAN, from the harmonic vibrations at Γ and the Born charges", "program": "dft", "known_error": "In our tests of r²SCAN on 200 measured infrared and Raman lines of 41 crystals, half of the frequencies were within 1.6% and nine in ten within 7%, soft ones worst, but no intensity was compared with a measurement."}, "notes": ["By symmetry, the optical modes are 3A1 + 3E, seen in both Raman and infrared spectra.", "The lines are at their harmonic, transverse frequencies. Stability away from Γ wasn't calculated. Intensities are areas, averaged over directions and for a mole of the formula as it's written. A relative one has the largest as 100. Brackets give the direction of the field that is absorbed. Only the main shares of the kinetic energy are given. A line with no motion named may still stretch bonds.", "The remaining notes are on the crystal's structure and ground state.", "The measured crystal that matches it was made under high pressure, and may be only metastable at normal pressure.", "A real form can lie above another if it is made at high pressure or temperature. DFT can also misrank two forms, as r²SCAN puts rutile above anatase, and hcp Co above bcc.", "r²SCAN puts Cu's and Ag's filled d levels too high, so such a compound's gap is typically 0.6 to 1.1 eV too narrow, and can close."], "structure": {"cell": {"a": 3.518, "c": 6.852}, "sites": [["Ag", "1a", 0, 0, 0], ["Al", "1b", "1/3", "2/3", 0.4651], ["S", "1a", 0, 0, 0.6461], ["S", "1c", "2/3", "1/3", 0.2613]], "relaxed_in": "r²SCAN", "starting_structure": "a measured one from the Crystallography Open Database"}, "values": {"infrared_active_lines": 6, "strongest_line_cm-1": 318, "its_intensity_km_per_mol": 1262, "total_intensity_km_per_mol": 2056, "highest_polar_longitudinal_frequency_cm-1": 482, "lines": [{"frequency_cm-1": 34, "symmetry": "E (⊥ c)", "relative_intensity": 5, "raman_active": true, "kinetic_energy": "Ag 46%, S 41%"}, {"frequency_cm-1": 177, "symmetry": "E (⊥ c)", "relative_intensity": 22, "raman_active": true, "kinetic_energy": "S 90%"}, {"frequency_cm-1": 199, "symmetry": "A1 (∥ c)", "relative_intensity": 3, "raman_active": true, "kinetic_energy": "Ag 45%, S 41%", "motion": "stretches Ag–S"}, {"frequency_cm-1": 318, "symmetry": "E (⊥ c)", "relative_intensity": 100, "raman_active": true, "kinetic_energy": "Al 63%, S 37%", "motion": "stretches Al–S"}, {"frequency_cm-1": 350, "symmetry": "A1 (∥ c)", "relative_intensity": 5, "raman_active": true, "kinetic_energy": "S 85%", "motion": "stretches Ag–S and Al–S"}, {"frequency_cm-1": 445, "symmetry": "A1 (∥ c)", "relative_intensity": 27, "raman_active": true, "kinetic_energy": "Al 59%, S 41%", "motion": "stretches Al–S"}]}, "ground_state": {"method": "r²SCAN", "program": "dft", "energy_above_hull_meV_per_atom": 74, "magnetic_order": "none"}, "notes_on_the_results": {"notes": ["The Born charges, as means over directions and each element's atoms, are 1.13 for Ag, 3.20 for Al and −2.17 for S.", "The remaining notes are on the crystal's structure and ground state.", "The crystal lies 74 meV per atom above another structure of this formula, a measured one (COD 1509153) in space group I-42d."]}, "run_times": {"this_property": ["r²SCAN DFPT Γ-point phonons, permittivity and Born charges with their ground state (4 atoms, 243 k-points, 400-point k-mesh for the field's response in a reduced basis): 80 s on 4 vCPUs (AMD EPYC).", "r²SCAN DFPT Γ-point phonons with their ground state (4 atoms, 972 k-points): 29 s on 16 vCPUs (AMD EPYC).", "Together these used 13 vCPU-minutes."]}}